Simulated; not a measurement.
{"formula": "MnPtSn", "space_group": "F-43m", "property": "optical response and colour of a metal", "method": {"name": "r²SCAN", "program": "dft", "known_error": "In our tests on 21 metals, its reflectance near 633 nm missed the measured one by 4 percentage points in the median, but by 19 to 28 in copper, TiN and AuAl₂, and in an earlier test by 38 in VN."}, "notes": ["The spectrum is that of independent particles, without local fields or spin–orbit coupling. The free electrons' damping isn't calculated, but taken as 0.1 eV. The transitions between bands are smeared by 0.1 eV, and their lifetimes, which would smooth peaks and dips, are left out.", "A reflectance is a flat surface's at normal incidence, and the colour is that of its mirror reflection in daylight. They and ε are means over polarisations. The film is free-standing and has that mean ε, and the sunlight is AM1.5G. The sphere is far smaller than the wavelength, and a value for a range is a mean over photon energy. The dip is the lowest clear local minimum from 390 to 750 nm, and its place is only rough.", "These are the figures of the magnetic order that is given, and can change much with that order. The plasma energy and colour can be far off if the moments are false.", "The lowest plasmon is taken as the first energy at which ε₁ rises through zero with an ε₂ under 2, or under 5 if that zero is sharp. The strongest peak of energy loss can lie far higher.", "The remaining notes are on the crystal's structure and ground state.", "r²SCAN can give a metal moments that are too large, or that the real one lacks, and can choose the wrong order.", "r²SCAN's large moments on Mn made several metals' volumes over 5% too large in our tests."], "caution": "The crystal's structure or ground state is in some doubt; see the notes after the results.", "values": {"unscreened_plasma_energy_of_free_electrons_eV": 6.36, "lowest_plasmon_eV": 1.98, "interband_onset_eV": null, "width_of_clear_window_above_plasmon_eV": 0.0, "reflectance_percent": {"450 nm": 40, "550 nm": 33, "633 nm": 30, "650 nm": 40}, "permittivity_at_633_nm": {"ε1": -0.43, "ε2": 3.9}, "dip_in_reflectance": {"wavelength_nm": 600, "reflectance_percent": 22}, "interband_ε2": {"0.5 eV": 20, "0.75 eV": 30, "1 eV": 20, "1.25 eV": 9.2, "1.5 eV": 4.6, "2 eV": 3.5, "3 eV": 9.9, "5 eV": 6.5}, "plasmonic_quality_−ε1/ε2_at_633_nm": 0.11, "colour_CIELAB": {"L*": 63, "a*": -6, "b*": -11, "C*": 13}, "sunlight_absorbed_by_an_opaque_piece_percent": 38, "daylight_through_a_10_nm_film_percent": 49, "absorption_of_a_small_sphere_in_water_um2_per_um3": {"400 to 700 nm": 23, "700 to 1350 nm": 7.9}, "mean_interband_ε2_from_800_to_2500_nm": 18}, "structure": {"cell": {"a": 6.206}, "sites": [["Mn", "4a", 0, 0, 0], ["Pt", "4c", 0.25, 0.25, 0.25], ["Sn", "4b", 0.5, 0.5, 0.5]], "relaxed_in": "r²SCAN", "starting_structure": "a measured one from the Crystallography Open Database"}, "ground_state": {"method": "r²SCAN", "program": "dft", "energy_above_hull_meV_per_atom": 0, "magnetic_order": "ferromagnetic"}, "notes_on_the_results": {"notes": ["With the transitions between bands, the lowest plasmon lies at 1.98 eV, where the mean ε₁ rises through zero and ε₂, with the free electrons' part, is 4.0. With such a loss a zero counts only if its width is under a fifth of its energy, and this one's is 0.32 eV.", "Up to 8 eV, the mean ε₂ of the transitions between bands has local peaks of 33 at 0.7 eV, 14 at 3.5 eV and 10 at 5.6 eV. It is already over 1 at 0.3 eV, the lowest energy that is looked at, so no onset is given. It is over 1 at the plasmon, so no clear window, in which it would stay under 1, opens there.", "Between 0.5 and 5 eV, a small sphere of it in water absorbs with its most prominent peak at 1.84 eV, where its cross-section for each volume is 51 μm² per μm³ and ε is −3.3 + 3.9i. The sphere's plasmon needs ε₁ near −3.5 and a small ε₂.", "The remaining notes are on the crystal's structure and ground state.", "Learned potentials relaxed some other structures of this formula and put them higher, and DFT didn't calculate them, so one may still be lower."]}, "run_times": {"this_property": ["r²SCAN single point with independent-particle optics (3 atoms, 16×16×16 k-mesh, 28 empty bands, spin-polarised): 2.4 min on 4 vCPUs (AMD EPYC)."]}}